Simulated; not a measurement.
{"formula": "Pr2AlGe6", "space_group": "C2/m", "property": "orbital make-up of the electronic states", "method": {"name": "r²SCAN, with Löwdin's projections of the states", "program": "our DFT code", "known_error": "In our tests on 61 crystals, our DFT code and VASP agreed within 0.05 eV on a centre and 1 point on a share nine times in ten, but another choice of orbitals often changes a share by 10 to 60% of itself, and typically moves a centre by 0.1 eV, or by 0.3 for an early metal's d and 0.7 for a metal's p."}, "notes": ["Our DFT code projects the states on free atoms' orbitals, made orthogonal by Löwdin's method, and our own script averages over energy, so counts and shares are approximate.", "A shell's centre is the mean energy of the middle 80% of its filled states, over all its element's atoms, and its marks are the means around their 10% and 90% points. Its count includes its share of the bonds, so a formally empty shell has one too.", "Energies are from the Fermi level, and states are counted down to −17 eV. A shell may have gaps between its marks, so its centre is a mean and needn't be a level. Weight in a distant band can pull a mark far out, and the centre too.", "Densities of states are of both spins, and are converged to about 5%, except beside narrow peaks and in dips. Those at the Fermi level are averaged over about 0.1 eV, so beside a steep edge they take in its tail.", "The rest of the states lies in shells that aren't named, such as most elements' outer s, or in no orbital, as between the atoms. Most metals' empty p shells aren't projected on, so their neighbours' counts and shares take in part of that weight.", "The d shell of Pr is wide enough to take in part of the neighbours' states, so its weight in the filled states and at the Fermi level can be too high.", "The remaining notes are on the crystal's structure and ground state.", "Pr is calculated as trivalent, with its 4f electrons held in the core, so their moment and levels are left out. Its PAW file is pslibrary's, regenerated with an added f projector that was set by agreement with VASP."], "values": {"filled_shells": {"Pr 5d": {"electrons_per_atom": 2.3, "centre_eV": -2.84, "lower_mark_eV": -8.3, "upper_mark_eV": -0.6}, "Al 3p": {"electrons_per_atom": 1.9, "centre_eV": -4.97, "lower_mark_eV": -10.5, "upper_mark_eV": -1.7}, "Ge 4s": {"electrons_per_atom": 1.3, "centre_eV": -8.91, "lower_mark_eV": -11.7, "upper_mark_eV": -4.2}, "Ge 4p": {"electrons_per_atom": 2.7, "centre_eV": -3.46, "lower_mark_eV": -8.3, "upper_mark_eV": -1.2}}, "states_at_the_fermi_level_per_eV_per_atom": 0.24, "mean_states_per_eV_per_atom_in_ranges_from_the_fermi_level": {"−1.5 to 0 eV": 0.26, "−0.3 to 0 eV": 0.29, "0 to 0.3 eV": 0.23, "0 to 1.5 eV": 0.42}, "shares_at_the_fermi_level_percent": {"Ge 4p": 41, "Pr 5d": 38, "Ge 4s": 12, "Al 3p": 3, "the rest": 6}, "states_at_the_fermi_level_per_eV_per_atom_of_its_element": {"Pr 5d": 0.41, "Al 3p": 0.067, "Ge 4s": 0.044, "Ge 4p": 0.15}}, "structure": {"cell": {"a": 8.359, "b": 8.772, "c": 10.779, "beta": 101.61}, "sites": [["Pr", "8j", 0.0867, 0.2475, 0.3361], ["Al", "4i", 0.1994, 0, 0.8054], ["Ge", "4i", 0.0705, 0, 0.1128], ["Ge", "4i", 0.1456, 0, 0.5637], ["Ge", "4i", 0.3624, 0, 0.4195], ["Ge", "4i", 0.489, 0, 0.1134], ["Ge", "8j", 0.2195, 0.2882, 0.8868]], "relaxed_in": "r²SCAN", "starting_structure": "a calculated one from the Materials Project"}, "ground_state": {"method": "r²SCAN", "program": "our DFT code", "energy_above_hull_meV_per_atom": 19, "magnetic_order_without_4f_moments": "none"}, "notes_on_the_results": {"notes": ["Within 1.5 eV of the Fermi level the density of states, per eV and atom and averaged over about 0.1 eV, is highest (0.59) at +1.35 eV. Within 1.5 eV of the Fermi level it is lowest (0.18) at −0.80 eV."]}, "run_times": {"this_property": ["Our DFT code, r²SCAN single point with density of states (18 atoms, 144 k-points, 847-point k-mesh for the density of states): 82 s on 16 vCPUs (AMD EPYC)."]}}